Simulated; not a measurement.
{"formula": "CuRuF6", "space_group": "P-1", "property": "surface energy and band edges", "of": {"face": "(0 1 0)", "termination": "F, with 2 F at 1.24 Å beneath it as cut"}, "method": {"name": "r²SCAN on a slab, with HSE06 for the band edges that are marked so", "program": "dft", "known_error": "Magnets with a gap are untested, and on ten faces of other crystals ionisation energies were on average 0.8 eV too low in r²SCAN and 0.4 eV off in HSE06, and up to 1.7 and 1.1 too low."}, "notes": ["The slab was started in the crystal's magnetic order, and no other was tried at the face.", "The moments are sizes, for each element's outermost atoms, however deep those lie. Each is within a sphere whose radius is about 0.4 of its atom's shortest bond, so a change in that bond at the face changes the value by that alone.", "The cut breaks 7.7 Cu–F (2.22 Å) bonds per nm², for the two new faces together.", "The slab's atoms weren't shaken in DFT, so any distortion that orders the orbitals at the face may have been missed. In our tests with a U on six faces whose ions have a choice of orbitals, shaking lowered two surface energies, by 12 and 23%.", "The slab is bare and stoichiometric. A learned potential (PET-OMat) chose its cut and starting positions, from which r²SCAN relaxed it, with its middle held. A reconstruction may have been missed.", "The remaining notes are on the crystal's structure and ground state.", "r²SCAN can choose the wrong magnetic order, or give one to a crystal that really has none."], "caution": "The crystal's structure or ground state is in some doubt; see the notes after the results.", "values": {"surface_energy_J_per_m2": 0.18, "ionisation_energy_eV": 7.32, "electron_affinity_eV": 7.06, "ionisation_energy_hse06_eV": 8.79, "electron_affinity_hse06_eV": 6.27, "gap_at_face_eV": 0.26, "tensile_surface_stress_averaged_over_directions_N_per_m": 0.3, "outer_atoms_move_out_from_slab_middle_A": {"F": 0.02}, "moment_within_spheres_of_topmost_atoms_μB": {"Cu": 0.7, "Ru": 1.15}, "their_moment_within_spheres_in_the_crystal_μB": {"Cu": 0.73, "Ru": 1.19}}, "structure": {"cell": {"a": 4.903, "b": 4.966, "c": 5.288, "alpha": 115.78, "beta": 90.05, "gamma": 117.91}, "sites": [["Cu", "1a", 0, 0, 0], ["Ru", "1f", 0.5, 0, 0.5], ["F", "2i", 0.1113, 0.8703, 0.26], ["F", "2i", 0.26, 0.8642, 0.7605], ["F", "2i", 0.4121, 0.5429, 0.2666]], "relaxed_in": "r²SCAN", "starting_structure": "a calculated one from the Open Quantum Materials Database", "slab": {"atoms": 80, "thickness_A": 19.1, "surface_cell": {"a": 7.21, "b": 7.21, "gamma": 94.3}}}, "ground_state": {"method": "r²SCAN", "program": "dft", "energy_above_hull_meV_per_atom": 0, "magnetic_order": "ferromagnetic"}, "notes_on_the_results": {"notes": ["The remaining notes are on the crystal's structure and ground state.", "The crystal's relaxation began in space group R-3 with 8 atoms in the primitive cell, and didn't keep that symmetry.", "The gap depends on the magnetic order: on the k-points of the final runs in r²SCAN, an order with opposed spins at +3.1 meV per Cu or Ru atom has a gap about 0.4 eV wider than the given order's.", "Without a U, the gap in r²SCAN of a compound with moments on an open d shell can be several times too narrow.", "The ground state leaves out spin–orbit coupling, which is strong on Ru, and can change or remove the moments, and with them the order and any gap."]}, "run_times": {"this_property": ["The learned potential PET-OMat, first guess at the structure, which DFT may not use (16 atoms): 9 s on 4 vCPUs (Intel Xeon).", "The learned potential PET-OMat, screening and relaxations of candidate slabs, 4 runs: from 83 s (at most 96 atoms, 1 face) to 5.0 min (at most 96 atoms, 13 faces) on 16 vCPUs, summing to 12 min.", "r²SCAN relaxation in a fixed cell, 8 runs (spin-polarised, cell with vacuum): from 75 s (48 atoms, 25 k-points, 3 steps) to 4.2 min (48 atoms, 56 k-points, 7 steps) on 16 vCPUs (AMD EPYC), summing to 19 min.", "r²SCAN single point, 12 runs (spin-polarised): from 17 s (16 atoms, 144 k-points) to 5.6 min (80 atoms, 64 k-points, cell with vacuum) on 16 vCPUs (AMD EPYC), summing to 20 min.", "r²SCAN single point with band energies, 4 runs (spin-polarised): from 11 s (8 atoms, 6×6×6 k-mesh, bands at 1 k-point) to 6.2 min (80 atoms, 64 k-points, bands at 20 k-points, cell with vacuum) on 16 vCPUs (AMD EPYC), summing to 14 min.", "r²SCAN single point with band energies (8 atoms, 80 k-points, bands at 1 k-point, spin-polarised): 10 s on 4 vCPUs (AMD EPYC).", "HSE06 single point with band energies (8 atoms, 80 k-points, bands at 3 k-points, spin-polarised): 26 s on 16 vCPUs (AMD EPYC).", "HSE06 single point, 3 runs (spin-polarised, cell with vacuum): from 5.3 min (32 atoms, 20 k-points) to 6.2 min (48 atoms, 9 k-points) on 16 vCPUs (AMD EPYC), summing to 17 min.", "Together these used 22 vCPU-hours.", "These runs were for 3 cuts of its faces together."]}}